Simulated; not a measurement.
{"formula": "MnAu2Zn2", "space_group": "C2/m", "property": "plasma frequency and Fermi velocity", "method": {"name": "r²SCAN", "program": "The DFT code and BoltzTraP2 26.3.1", "known_error": "In our tests on 28 metals, its plasma frequencies missed the measured ones by 13% in the median and were mostly too high, most of all in the magnets Fe and FeSn, at 1.7 and 2.6 times the measured."}, "notes": ["BoltzTraP2 interpolated the bands from 2695 irreducible k-points. The sums over the Fermi surface are at 300 K, without spin–orbit coupling. The plasma frequency is Drude's, unscreened. All electrons are taken to have one mean free path λ, which isn't calculated. Correlations that make electrons heavier are left out.", "These are the figures of the magnetic order that is given, and can change much with that order.", "The remaining notes are on the crystal's structure and ground state.", "r²SCAN can give a metal moments that are too large, or that the real one lacks, and can choose the wrong order."], "structure": {"cell": {"a": 9.061, "b": 3.875, "c": 6.163, "beta": 133.81}, "sites": [["Mn", "2a", 0, 0, 0], ["Au", "4i", 0.2124, 0, 0.6336], ["Zn", "4i", 0.4132, 0, 0.2169]], "relaxed_in": "r²SCAN", "starting_structure": "a calculated one from the Alexandria database"}, "values": {"plasma_frequency_eV": 4.7, "rms_fermi_velocity_1e5_m_per_s": 7.67, "resistivity_times_mean_free_path_1e-16_ohm_m2": 18.0, "lowest_plasma_frequency_eV": 4.07, "highest_plasma_frequency_eV": 5.25, "resistivity_times_mean_free_path_along_best_axis_1e-16_ohm_m2": 14.4, "resistivity_times_mean_free_path_along_worst_axis_1e-16_ohm_m2": 23.5}, "ground_state": {"method": "r²SCAN", "program": "dft", "energy_above_hull_meV_per_atom": 22, "magnetic_order": "antiferromagnetic"}, "notes_on_the_results": {"notes": ["The plasma frequency is 5.25 eV along b, 4.72 at 8° from the normal to the bc plane and 4.07 at 8° from c, with a root mean square of 4.70. On their own k-mesh, these sums have 0.22 states per eV and atom at the Fermi level.", "The resistivity times λ is 14.4 × 10⁻¹⁶ Ω m² along b, 18.2 at 11° from the normal to the bc plane and 23.5 at 11° from c, with a harmonic mean of 18.0."]}, "run_times": {"this_property": ["r²SCAN single point with band energies, 12 runs (10 atoms, 648 k-points, spin-polarised): from 24 s (bands at 148 k-points) to 40 s (bands at 539 k-points) on 16 vCPUs (AMD EPYC), summing to 6.9 min.", "BoltzTraP2, band interpolation and Boltzmann transport, 4 runs (10 atoms, 10 bands): from 18 s (148 irreducible k-points) to 59 s (2,695 irreducible k-points) on 4 vCPUs (AMD EPYC), summing to 2.0 min.", "Together these used 2.0 vCPU-hours."]}}